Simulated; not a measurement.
{"step": "H2* + Cl* → HCl* + H*", "face": "NiSi₂(111)", "about": "Part of a network of reactions for the thermal atomic layer deposition of NiSi2 on itself. The slab was cut from the crystal at rev-vdW-DF2's lattice (a = 5.437 Å), and is 10.9 Å thick, with its lowest 50% of atoms held and Si outermost. In rev-vdW-DF2 it had the lowest surface energy of 18 endings of 9 low-index faces that aren't polar, each in its smallest cell, at chemical potentials midway between those of the film's equilibria with its two neighbouring solids. In rev-vdW-DF2's tests of this slab with Cl, CO and an adatom, a finer k-mesh than the energies' moved an energy of adsorption by up to 0.02 eV (2.5%), a wider cell (where the site was the same) by 0.009 eV (1.1%), and more held layers by 0.01 eV (1.2%), where the percentages are of those energies' mean size.", "method": "Plane-wave PAW DFT in our DFT code. rev-vdW-DF2 made the structures and vibrations, from starts that learned potentials proposed, and r²SCAN+rVV10, optB88-vdW and RPBE are single points on those structures. optB88-vdW is close kin to rev-vdW-DF2, so their agreement shows little, and RPBE has no dispersion, so it binds large fragments too weakly. A star marks what is adsorbed. Each fragment is alone in its cell on a clean face, where a film that grows is crowded and rough. Energies are electronic, with no zero-point energy unless they say so. The slab is Ni36Si72, with its lowest 54 atoms held, in a cell of 1.15 nm² by 27.5 Å, with a dipole correction. Its k-mesh is 2×2 shifted for structures and 3×3 shifted for energies, which are extrapolated from a Gaussian smearing of 0.2 eV. Each energy had a search for lower electronic states. rev-vdW-DF2's also tested for a magnet, and the other methods have spin only where it found one. Wavenumbers are with the slab held still, so by the reduced mass the stretch of a bond to one of its atoms is too low, by up to about half where that atom is much the lighter. Reactants and products are each at their lowest found, and apart, from runs that aren't among those timed here. For a metal complex that any cycle doses, a whole silane, H2, O2, O3 and N2O, that is only among the forms in which it lands from the gas. Atoms count as bonded within 1.22 times the sum of their covalent radii plus 0.1 Å, and hollows of different stacking aren't told apart.", "search": "The learned potential PET-MAD began 18 scans and 40 guesses with the bonds half made, and refined the lowest, which it also tried at 24 other places. Another learned potential climbed from 32 copies of the lowest tops. DFT tried 1 of the lowest paths, and a lower one may exist. Moves between sites and conformers are taken to be faster than the step. One calculator jumped between all these structures, which is the likely cause of any warning on its trajectory's energy.", "known_errors": ["Against 15 barriers of small molecules on Ru, Rh, Ir and NiAl, derived from measurements (three are those of functionals that match molecular beams, one of them RPBE), the mean absolute error was 0.41 eV (46% of the mean size) in rev-vdW-DF2, 0.50 (55%) in r²SCAN+rVV10, 0.35 (39%) in optB88-vdW and 0.16 (18%) in RPBE. On average rev-vdW-DF2 put the 7 from the gas 0.56 eV (77%) too low, the 5 splittings on the surface 0.29 eV (31%) too low and the 3 recombinations 0.28 eV (22%) too high. In rev-vdW-DF2, 29 differences between them of over 0.2 eV (0.87 on average) were 58% off, and 86% had the right sign. So rev-vdW-DF2 missed our pass mark (0.2 eV and 25%, with differences under 50% off and 85% right in sign). RPBE met it. Trends between faces are barely tested. No measured case had a halogen, a precursor or a large ligand, or was on Mo or a silicide.", "A random 162 steps were searched again on PET-MAD alone, about three times as hard and from another seed. In rev-vdW-DF2 its top was over 0.1 eV lower (about 14% of a typical barrier) in 24, and that much higher in 11. Only 10 of the lower ones were converged saddles that lead to the products, and those were at most 0.5 eV lower.", "As a test of the program alone, VASP made r²SCAN+rVV10 single points on the same structures for 1099 steps of smaller fragments without spin. Its barriers differed from our DFT code's by a mean 0.004 eV (0.6% of their mean size), and by at most 0.03."], "outcome": "The top is a saddle that was converged on DFT's forces, with a negative curvature along its mode. DFT relaxations from its two sides gave the structures before and after it. Those could stop at 0.05 eV/Å, so either may be a shelf and no true minimum.", "top_above_the_reactants_eV": {"rev-vdW-DF2": 1.22, "r²SCAN+rVV10": 1.25, "optB88-vdW": 1.28, "RPBE": 1.3, "range": "0.08 eV, 6% of their mean size (0.06 eV without RPBE)"}, "reaction_energy_eV": {"rev-vdW-DF2": 0.87, "r²SCAN+rVV10": 0.83, "optB88-vdW": 0.9, "RPBE": 0.79, "range": "0.11 eV, 13% of their mean size (0.07 eV without RPBE)", "signs": "agree"}, "rates": {"about": "By transition-state theory, at kT/h over the highest in free energy of the top and the two sides, with no tunnelling, diffusion or count of equivalent paths. Where two fragments meet, a constant is per site, and is to be multiplied by both coverages. The adsorbate's atoms vibrate harmonically on a rigid slab, with imaginary modes and those under 50 cm⁻¹ raised to that, which understates the entropy of what is loosely bound.", "°C": [200, 300, 400], "forward": {"rev-vdW-DF2_zero_point_change_to_the_top_eV": 0.0, "rev-vdW-DF2_prefactor_over_the_top_at_300_°C_per_s": "6.6e+09", "log10_rate_constant_per_s": {"rev-vdW-DF2": [-2.9, -0.9, 0.6], "r²SCAN+rVV10": [-3.3, -1.2, 0.3], "optB88-vdW": [-3.6, -1.4, 0.1], "RPBE": [-3.9, -1.6, 0.0], "range": [1.0, 0.7, 0.6], "range_without_RPBE": [0.7, 0.5, 0.5]}}, "backward": {"rev-vdW-DF2_zero_point_change_to_the_top_eV": -0.06, "rev-vdW-DF2_prefactor_over_the_top_at_300_°C_per_s": "2.8e+11", "log10_rate_constant_per_s": {"rev-vdW-DF2": [8.4, 8.9, 9.3], "r²SCAN+rVV10": [7.7, 8.3, 8.8], "optB88-vdW": [8.1, 8.7, 9.0], "RPBE": [6.7, 7.5, 8.1], "range": [1.7, 1.4, 1.2], "range_without_RPBE": [0.7, 0.6, 0.5]}}}, "in_rev-vdW-DF2": {"apart": {"H2*": "no bond to the slab", "Cl*": "Cl to 1 Si", "HCl*": "no bond to the slab", "H*": "H to 1 Si"}, "along_the_path": {"before": {"eV_against_the_top_on_the_structures_mesh": -1.2, "parting_H1–H2_Å": 0.75, "forming_H2–Cl3_Å": 3.7, "bonded": "Cl to 1 Si"}, "top": {"eV_against_the_top_on_the_structures_mesh": 0.0, "parting_H1–H2_Å": 1.05, "forming_H2–Cl3_Å": 1.55, "bonded": "H to 1 Si; Cl to 1 Si"}, "after": {"eV_against_the_top_on_the_structures_mesh": -0.34, "parting_H1–H2_Å": 1.8, "forming_H2–Cl3_Å": 1.3, "bonded": "H to 1 Si"}}, "at_the_top": {"bonds_to_the_slab_Å": {"H1–Si(s)": [1.66], "Cl3–Si(s)": [2.52]}, "own_bonds_Å": {"H2–Cl3": 1.55}, "bader_charge_e": -0.62, "bader_charges_e": {"H1": -0.46, "H2": 0.29, "Cl3": -0.45}, "work_function_eV": {"clean": 4.74, "with_it": 4.77}, "largest_move_of_a_slab_atom_Å": 0.11, "wavenumbers_cm-1": "711i 53 120 217 418 820 896 1108 1534", "structure_Å": "H1 0.00 0.00 1.62; H2 -0.99 -0.05 1.96; Cl3 -2.47 -0.15 2.39; Si(s) 0.41 0.05 0.01; Si(s) -3.32 0.04 0.02"}}, "run_times": ["a search for a fragment's poses with the learned potential PET-MAD (110 atoms): 163 s on 16 vCPUs (Intel Xeon).", "a search for a step's saddles with the learned potential PET-MAD (111 atoms): 1,326 s on 16 vCPUs (AMD EPYC).", "rev-vdW-DF2 search for a saddle and its ends in our DFT code, with the learned potential PET-MAD choosing the steps (111 atoms): 582 s on 16 vCPUs (AMD EPYC).", "rev-vdW-DF2 relaxation of a slab in our DFT code (108 atoms): 33 s on 16 vCPUs (AMD EPYC).", "rev-vdW-DF2 single point on a slab in our DFT code, with a search for lower electronic states, 3 runs (108 to 111 atoms): 26 to 322 s each on 16 vCPUs (AMD EPYC).", "r²SCAN+rVV10 single point on a slab in our DFT code, with a search for lower electronic states, 2 runs (108 to 111 atoms): 128 to 250 s each on 16 vCPUs (AMD EPYC).", "optB88-vdW single point on a slab in our DFT code, with a search for lower electronic states, 2 runs (108 to 111 atoms): 44 to 47 s each on 16 vCPUs (AMD EPYC).", "RPBE single point on a slab in our DFT code, with a search for lower electronic states, 2 runs (108 to 111 atoms): 45 to 53 s each on 16 vCPUs (AMD EPYC).", "searches for saddles and their ends with a learned potential, and not DFT (111 atoms): 17 s on one shared H100.", "rev-vdW-DF2 force constants of an adsorbate by finite differences in our DFT code (111 atoms): 284 s on 16 vCPUs (AMD EPYC)."]}